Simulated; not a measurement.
{"case": "S in place of Si at the interface of CoSi₂(111) on Si(111), type A", "method": "The results below are calculated by density functional theory, and not measured. Each follows the name of its functional. The learned potential PET-MAD relaxed 182 starting structures. From its lowest, undistorted sites, forms found in other regions and displacements of the best, r²SCAN in our DFT code (PAW, 500 eV, Gaussian smearing of 0.1 eV) relaxed 24 to 0.02 eV/Å on a shifted 3×3 k-mesh, and gave the listed sites' values on 6×6. The slab has a dipole correction. Its two ends are held, at the distance that PET-MAD's relaxation or else the clean cell gave, unless r²SCAN's stress across it was over 0.3 GPa and so reset that. HSE06, also in our DFT code, ran on the whole cell at r²SCAN's structures. Its value is its difference from r²SCAN on 4×4, added to r²SCAN's. Taking that on 3×3 instead moves the energies and shifts that are given by up to 0.04 eV. For 6 of HSE06's sites our DFT code warned that a state with a gap or unpaired electrons might lie lower, which wasn't pursued. Band edges are the bulk crystal's in the same functional, placed in the cell by the potential at its atoms. For the lower density, only each region's lowest site, and any undistorted rival of a distorted one, were relaxed again by r²SCAN in a wider cell, with spin where they had it and values on 3×3. The meshes leave a change of under about 0.03 eV between the densities unresolved. A site has spin only where a moment is given. Nothing has spin–orbit coupling.", "check_against_measurements": "This method failed its check against measurements: r²SCAN missed 14 segregation and partition energies at silicides and germanides by 0.46 eV (root mean square), against 0.28 eV for guessing zero, though nearly all of those rest on one study each and about half weren't at equilibrium. Its shifts at the lowest site missed 22 measured changes in the effective barrier, mostly at unknown densities of dopant, by 0.26 eV, against 0.29 eV for guessing no change, and had the right sign for only 11 of the 15 that were 0.1 eV or more. No measurement tested the segregation energy from the semiconductor's interior, which site is lowest, the barriers themselves, or any value in HSE06 or at the lower density.", "numerical_checks": "In 24 cases at contacts, r²SCAN single points in VASP came within 0.08 eV of our DFT code's for one segregation energy each and any shift, and a finer k-mesh moved those by up to 0.04 eV. A longer search found no lower site for that energy but for a form of Se in Si that only a dense sheet can take. A slab thinner by a fifth moved four dopants' energies at one contact by up to 0.07 eV from the semiconductor's interior and 0.13 eV from the metal's.", "limits": "This is one ordered interface at 0 K, with one dopant atom in each cell. It has no steps, dislocations, vacancies, clusters or second phases, which can dominate a real sample, and nothing tests whether so much of the dopant would dissolve.", "interface": "Calculated figures here are r²SCAN's, unless another method is named. CoSi₂ (fluorite type, space group Fm-3m, with a = 5.32 Å before straining) is laid with its (111) face on Si(111), and its [1 0 −1] direction along the semiconductor's [1 0 −1]. The semiconductor has r²SCAN's own lattice, and the contact is strained to fit it, by +2.4% both along that direction and across it. That leaves it under a mean tension of 5.6 GPa, which a relaxed film lacks. That stress lowers a dopant's energy inside the contact by about 0.18 eV for each 5 Å³ that it adds, and does the opposite for one that shrinks the crystal. The Si ends in a plane of 4 Si. The next plane has 4 Si, and the one over it 4 Co. The bonds from the semiconductor to the contact, up to 1.2 times the sum of the covalent radii, are 4 Si–Si of 2.61 Å and 4 Si–Co of 2.33 Å. In type A the two crystals have the same orientation. Each Co atom at the interface has eight Si neighbours. The silicide has slid about 0.4 Å off the symmetric site, so the Si–Co bonds lean by 10°. The slab has 29 Å of the semiconductor under 16 Å of the contact. The contact's far face is held on the strained crystal's sites, and is bare. Hydrogen closes every bond of the semiconductor's far face. The learned potential PET-MAD searched over where each crystal ends and how the two lie, with single atoms of Co and Si added or removed, and r²SCAN relaxed 4 of its lowest structures. The lowest of those was taken. Short anneals with that potential then found no lower arrangement of the same atoms. The search may have missed a lower structure, and kept only abrupt ones, so any mixing or further reaction of the two crystals is left out. The structure wasn't compared with a measured one.", "definitions": "The segregation energy is that of the cell with S on the lowest site found at the interface, less that with it on the lowest found in one side's interior, both in place of Si. It is negative where the dopant prefers the interface, which reaches from about 4.5 Å under the boundary to 2.9 Å over it. The boundary is the height at which Si, below, meets CoSi₂. The energies in sites count from that lowest site at the interface. Every cell is neutral and has one dopant, so in an interior too the dopants form a sheet. Its carriers can pass to the other side, 1 to 2 nm away, so that reference isn't a bulk crystal's at a set Fermi level. The shift is the doped cell's barrier for electrons less the clean cell's, from the electrostatic potential at the deep atoms of each side, so that it includes any band bending in the first 1 to 2 nm. The barrier for holes changes by as much the other way. A barrier lies between the Fermi level and a band edge of bulk Si, and is negative where the Fermi level is in that band. S was also tried in place of Co or as an interstitial, with DFT only where the potential put that near the lowest. Sites that replace different atoms are compared at the chemical potentials that the crystals Si and CoSi₂ set.", "warnings": ["In r²SCAN the fit leaves CoSi₂ under a mean tension of 5.6 GPa, which can move a misfitting dopant's energy there by tenths of an eV from a relaxed film's.", "Some of these results are doubtful; see the notes after them."], "dopant_density_in_1e14_per_cm2": 1.95, "segregation_energy_eV": {"from the interior of Si": {"r2SCAN": null, "HSE06": null}, "from the interior of CoSi₂": {"r2SCAN": -0.26, "HSE06": -0.08}}, "electron_barrier_shift_eV": {"r2SCAN": 0.13, "HSE06": 0.27}, "lowest_site_at_the_interface": {"relaxed_in": "r2SCAN", "place": "the first atomic layer of CoSi₂", "sort": "in place of Si", "height_over_the_boundary_A": 0.9, "neighbours": "3 Co at 2.26 to 2.27 Å", "replaces_atom": 73}, "partition_energy_eV": {"inside CoSi₂ less inside Si": {"r2SCAN": null, "HSE06": null}}, "barriers_eV": {"r2SCAN": {"clean": {"for electrons": 0.26, "for holes": 0.51}, "doped": {"for electrons": 0.39, "for holes": 0.38}}, "HSE06": {"clean": {"for electrons": 0.3, "for holes": 0.86}, "doped": {"for electrons": 0.57, "for holes": 0.59}}}, "at_a_lower_density_in_r2SCAN": {"dopant_density_in_1e14_per_cm2": 0.65, "segregation_energy_eV": {"from the interior of Si": -0.86, "from the interior of CoSi₂": -0.15}, "electron_barrier_shift_eV": 0.02, "neighbours_at_the_interface": "3 Co at 2.25 Å"}, "over_all_sorts_of_site_in_r2SCAN": {"lowest_sort": {"at the interface": "in place of Co", "inside CoSi₂": "in place of Co"}, "segregation_energy_eV": {"from the interior of CoSi₂": -0.29}, "electron_barrier_shift_eV": 0.33}, "sites": [{"relaxed_in": "r2SCAN", "place": "the interior of Si", "sort": "in place of Si", "height_over_the_boundary_A": -14.7, "neighbours": "2 Si at 2.18 to 2.21 Å", "replaces_atom": 36, "an_atom_beside_it_bonds_to_one_beside_its_copy_in_the_next_cell": true, "largest_move_of_another_atom_A": 0.8, "counts_as_the_interface": false, "energy_eV": {"r2SCAN": 0.18, "HSE06": 0.26}, "raises_the_upper_ends_levels_against_the_lowers_by_eV": {"r2SCAN": 0.16}}, {"relaxed_in": "r2SCAN", "place": "the sixth atomic layer of Si", "sort": "in place of Si", "height_over_the_boundary_A": -8.4, "neighbours": "2 Si at 2.18 to 2.20 Å", "replaces_atom": 40, "an_atom_beside_it_bonds_to_one_beside_its_copy_in_the_next_cell": true, "largest_move_of_another_atom_A": 0.8, "counts_as_the_interface": false, "energy_eV": {"r2SCAN": 0.16}, "raises_the_upper_ends_levels_against_the_lowers_by_eV": {"r2SCAN": 0.23}}, {"relaxed_in": "r2SCAN", "place": "the third atomic layer of Si", "sort": "in place of Si", "height_over_the_boundary_A": -4.6, "neighbours": "3 Si at 2.36 to 2.39 Å", "replaces_atom": 70, "counts_as_the_interface": true, "energy_eV": {"r2SCAN": 0.12, "HSE06": 0.3}, "electron_barrier_shift_eV": {"r2SCAN": -0.22, "HSE06": -0.24}}, {"relaxed_in": "r2SCAN", "place": "the first atomic layer of Si", "sort": "in place of Si", "height_over_the_boundary_A": -1.3, "neighbours": "3 Si at 2.35 to 2.49 Å and 1 Co at 2.37 Å", "replaces_atom": 72, "counts_as_the_interface": true, "energy_eV": {"r2SCAN": 0.03, "HSE06": 0.23}, "electron_barrier_shift_eV": {"r2SCAN": -0.1, "HSE06": -0.07}}, {"relaxed_in": "r2SCAN", "place": "the first atomic layer of CoSi₂", "sort": "in place of Si", "height_over_the_boundary_A": 0.9, "neighbours": "3 Co at 2.26 to 2.27 Å", "replaces_atom": 73, "counts_as_the_interface": true, "energy_eV": {"r2SCAN": 0.0, "HSE06": 0.0}, "electron_barrier_shift_eV": {"r2SCAN": 0.13, "HSE06": 0.27}}, {"relaxed_in": "r2SCAN", "place": "the second atomic layer of CoSi₂", "sort": "in place of Co", "height_over_the_boundary_A": 1.0, "neighbours": "7 Si at 2.48 to 2.84 Å", "replaces_atom": 89, "counts_as_the_interface": true, "energy_eV": {"r2SCAN": -0.05, "HSE06": -0.3}, "electron_barrier_shift_eV": {"r2SCAN": 0.33, "HSE06": 0.53}}, {"relaxed_in": "r2SCAN", "place": "the interior of CoSi₂", "sort": "in place of Co", "height_over_the_boundary_A": 7.4, "neighbours": "8 Si at 2.50 to 2.60 Å", "replaces_atom": 113, "counts_as_the_interface": false, "energy_eV": {"r2SCAN": 0.24}}, {"relaxed_in": "r2SCAN", "place": "the interior of CoSi₂", "sort": "in place of Si", "height_over_the_boundary_A": 9.8, "neighbours": "4 Co at 2.23 to 2.25 Å", "replaces_atom": 114, "counts_as_the_interface": false, "energy_eV": {"r2SCAN": 0.26, "HSE06": 0.08}}], "change_in_an_electrons_potential_energy": {"about": "In r²SCAN, with the dopant on that lowest site: the median over the other atoms in slices of 4 Å, against the deep atoms of Si.", "height_over_the_boundary_A": [-30, -27, -22, -17, -14, -10, -6, -1, 2, 6, 10, 14, 17], "eV": [0.0, 0.0, 0.0, 0.0, 0.0, 0.01, 0.02, 0.06, -0.14, -0.14, -0.13, -0.13, -0.13]}, "why_null": ["For r²SCAN's segregation energy from Si, HSE06's segregation energy from Si, r²SCAN's partition energy and HSE06's partition energy: a site's form may exist only in a dense sheet, and no wider cell bore it out."], "structures": {"about": "Cartesian positions in Å, both relaxed in r²SCAN. The doped one has the lowest site at the interface, and began from PET-MAD's relaxed structure. Atoms count from 1.", "cell": [[7.6993, 0.0, 0.0], [-3.8496, 6.6678, 0.0], [0.0, 0.0, 61.8573]], "boundary_z": 38.2, "held_atoms": [1, 2, 8, 9, 15, 16, 22, 23, 29, 30, 31, 32, 120, 122, 123, 131, 133, 134, 142, 144, 145, 153, 155, 156], "clean": ["Si -1.918 3.330 7.995", "Si 0.006 4.441 8.755", "Si 0.004 4.441 11.109", "Si 1.928 5.553 11.896", "Si 1.926 5.554 14.252", "Si -3.850 6.665 15.038", "Si -3.852 6.666 17.396", "Si -3.843 6.663 7.995", "Si 1.931 1.107 8.755", "Si 1.929 1.107 11.109", "Si 3.853 2.219 11.896", "Si 3.850 2.220 14.252", "Si -1.925 3.331 15.038", "Si -1.927 3.332 17.396", "Si 1.931 3.330 7.995", "Si 3.856 4.441 8.755", "Si 3.854 4.441 11.109", "Si -1.921 5.553 11.896", "Si -1.924 5.554 14.252", "Si 0.000 6.665 15.038", "Si -0.002 6.666 17.395", "Si 0.006 6.663 7.995", "Si 5.781 1.107 8.755", "Si 5.779 1.108 11.109", "Si 0.003 2.219 11.896", "Si 0.001 2.220 14.252", "Si 1.925 3.331 15.038", "Si 1.923 3.332 17.396", "H -1.919 3.330 6.500", "H -3.844 6.664 6.500", "H 1.931 3.329 6.500", "H 0.006 6.664 6.500", "Si 1.922 1.110 18.181", "Si 1.919 1.111 20.539", "Si 3.844 2.222 21.325", "Si 3.841 2.223 23.682", "Si -1.934 3.335 24.468", "Si -1.936 3.336 26.825", "Si -0.011 4.447 27.611", "Si -0.012 4.449 29.969", "Si 1.912 5.561 30.754", "Si -0.003 4.444 18.182", "Si -0.005 4.444 20.539", "Si 1.919 5.556 21.325", "Si 1.917 5.557 23.682", "Si -3.859 6.669 24.468", "Si -3.860 6.670 26.825", "Si 1.913 1.113 27.611", "Si 1.912 1.115 29.969", "Si 3.837 2.227 30.754", "Si 5.771 1.110 18.181", "Si 5.769 1.111 20.539", "Si -0.006 2.222 21.325", "Si -0.008 2.223 23.682", "Si 1.916 3.335 24.468", "Si 1.914 3.336 26.825", "Si 3.838 4.447 27.611", "Si 3.837 4.449 29.969", "Si -1.938 5.561 30.754", "Si 3.847 4.444 18.182", "Si 3.844 4.444 20.539", "Si -1.931 5.556 21.325", "Si -1.933 5.557 23.682", "Si -0.009 6.669 24.468", "Si -0.011 6.669 26.825", "Si 5.763 1.113 27.611", "Si 5.762 1.115 29.969", "Si -0.013 2.227 30.754", "Si 1.914 5.564 33.113", "Si -0.011 0.008 33.895", "Si 3.776 6.631 36.254", "Si 1.899 1.107 37.165", "Si 0.305 0.221 39.043", "Si 3.839 2.230 33.113", "Si -1.936 3.342 33.895", "Si 5.701 3.297 36.254", "Si -0.026 4.441 37.165", "Si -1.620 3.554 39.043", "Si -1.935 5.564 33.113", "Si 3.839 0.008 33.895", "Si -0.073 6.630 36.254", "Si 5.748 1.107 37.165", "Si 4.155 0.220 39.043", "Si -0.010 2.230 33.113", "Si 1.914 3.342 33.895", "Si 1.852 3.297 36.254", "Si 3.823 4.441 37.165", "Si 2.230 3.554 39.043", "Co 4.144 4.660 39.467", "Si 4.146 4.662 41.868", "Si 0.280 2.428 40.339", "Co 2.226 5.775 42.581", "Si 2.256 5.758 44.889", "Si -1.622 3.551 43.322", "Co 6.068 1.326 39.467", "Si 6.071 1.328 41.868", "Si -1.645 5.762 40.339", "Co 4.151 2.441 42.581", "Si 4.181 2.424 44.889", "Si 0.303 0.217 43.322", "Co 0.294 4.660 39.467", "Si 0.297 4.662 41.868", "Si 4.129 2.428 40.339", "Co -1.624 5.775 42.581", "Si -1.594 5.758 44.889", "Si 2.228 3.551 43.322", "Co 2.219 1.326 39.467", "Si 2.221 1.328 41.868", "Si 2.205 5.762 40.339", "Co 0.301 2.441 42.581", "Si 0.331 2.424 44.889", "Si 4.153 0.217 43.322", "Co 4.182 0.200 45.617", "Si 4.180 0.199 47.913", "Si 4.183 4.644 46.325", "Co 2.259 1.308 48.629", "Si 2.256 1.310 50.935", "Si 2.263 5.751 49.333", "Co 0.334 2.420 51.631", "Si 0.346 2.414 53.923", "Si 4.185 0.196 52.371", "Co -1.579 3.525 54.640", "Si 2.271 1.302 55.357", "Co 2.257 3.534 45.617", "Si 2.255 3.533 47.913", "Si 6.108 1.310 46.325", "Co 0.334 4.642 48.629", "Si 0.331 4.644 50.935", "Si 4.188 2.417 49.333", "Co -1.591 5.754 51.631", "Si -1.578 5.748 53.923", "Si 2.261 3.529 52.371", "Co 0.346 0.191 54.640", "Si 0.346 4.636 55.357", "Co 0.332 0.200 45.617", "Si 0.330 0.199 47.913", "Si 0.334 4.644 46.325", "Co 6.109 1.308 48.629", "Si 6.106 1.310 50.935", "Si -1.587 5.751 49.333", "Co 4.183 2.420 51.631", "Si 4.196 2.414 53.923", "Si 0.336 0.195 52.371", "Co 2.271 3.525 54.640", "Si 6.120 1.302 55.357", "Co -1.593 3.534 45.617", "Si -1.595 3.533 47.913", "Si 2.259 1.310 46.325", "Co 4.184 4.642 48.629", "Si 4.181 4.644 50.935", "Si 0.338 2.417 49.333", "Co 2.259 5.754 51.631", "Si 2.271 5.748 53.923", "Si -1.589 3.529 52.371", "Co 4.196 0.191 54.640", "Si 4.196 4.636 55.357"], "doped": ["Si -1.918 3.330 7.936", "Si 0.006 4.441 8.696", "Si 0.015 4.449 11.052", "Si 1.941 5.562 11.839", "Si 1.948 5.569 14.196", "Si -3.826 6.681 14.983", "Si -3.819 6.688 17.342", "Si -3.843 6.663 7.937", "Si 1.931 1.107 8.696", "Si 1.940 1.115 11.051", "Si 3.866 2.228 11.839", "Si 3.873 2.235 14.196", "Si -1.901 3.347 14.983", "Si -1.894 3.354 17.341", "Si 1.931 3.330 7.936", "Si 3.856 4.441 8.696", "Si 3.865 4.449 11.051", "Si -1.909 5.562 11.839", "Si -1.902 5.569 14.196", "Si 0.024 6.681 14.983", "Si 0.031 6.688 17.341", "Si 0.006 6.663 7.937", "Si 5.781 1.107 8.696", "Si 5.790 1.116 11.051", "Si 0.016 2.228 11.839", "Si 0.023 2.235 14.196", "Si 1.948 3.347 14.983", "Si 1.956 3.354 17.341", "H -1.919 3.330 6.442", "H -3.844 6.664 6.442", "H 1.931 3.329 6.441", "H 0.006 6.664 6.442", "Si 1.956 1.133 18.128", "Si 1.964 1.140 20.486", "Si 3.888 2.252 21.275", "Si 3.895 2.259 23.634", "Si -1.877 3.372 24.416", "Si -1.869 3.380 26.773", "Si 0.053 4.490 27.573", "Si 0.060 4.497 29.936", "Si 1.994 5.614 30.700", "Si 0.031 4.467 18.127", "Si 0.039 4.473 20.485", "Si 1.964 5.586 21.273", "Si 1.970 5.593 23.631", "Si -3.803 6.706 24.415", "Si -3.796 6.713 26.772", "Si 1.978 1.157 27.562", "Si 1.984 1.163 29.920", "Si 3.913 2.277 30.696", "Si 5.805 1.133 18.128", "Si 5.813 1.140 20.487", "Si 0.039 2.252 21.271", "Si 0.046 2.259 23.629", "Si 1.970 3.372 24.419", "Si 1.976 3.379 26.778", "Si 3.905 4.491 27.556", "Si 3.913 4.498 29.911", "Si -1.869 5.612 30.714", "Si 3.881 4.466 18.128", "Si 3.888 4.473 20.487", "Si -1.886 5.586 21.271", "Si -1.878 5.593 23.629", "Si 0.046 6.704 24.419", "Si 0.053 6.710 26.778", "Si 5.829 1.158 27.556", "Si 5.837 1.164 29.912", "Si 0.060 2.269 30.714", "Si 2.014 5.629 33.055", "Si 0.065 0.059 33.935", "Si 3.925 6.734 36.336", "Si 2.055 1.209 37.080", "S 0.254 0.184 39.075", "Si 3.923 2.286 33.054", "Si -1.849 3.400 33.832", "Si 5.784 3.359 36.188", "Si 0.063 4.504 37.100", "Si -1.658 3.531 38.993", "Si -1.874 5.628 33.075", "Si 3.926 0.056 33.811", "Si 0.051 6.717 36.159", "Si 5.803 1.178 37.104", "Si 4.119 0.209 38.985", "Si 0.069 2.262 33.077", "Si 1.993 3.405 33.811", "Si 1.982 3.382 36.159", "Si 3.904 4.475 37.108", "Si 2.197 3.530 38.988", "Co 4.109 4.614 39.480", "Si 4.118 4.635 41.866", "Si 0.255 2.467 40.352", "Co 2.198 5.757 42.580", "Si 2.230 5.744 44.888", "Si -1.658 3.529 43.315", "Co 6.024 1.316 39.477", "Si 6.037 1.312 41.864", "Si -1.628 5.724 40.354", "Co 4.120 2.421 42.573", "Si 4.154 2.410 44.884", "Si 0.274 0.199 43.315", "Co 0.262 4.647 39.426", "Si 0.269 4.644 41.864", "Si 4.100 2.408 40.317", "Co -1.657 5.760 42.571", "Si -1.619 5.745 44.885", "Si 2.207 3.528 43.323", "Co 2.182 1.307 39.443", "Si 2.202 1.314 41.858", "Si 2.136 5.723 40.361", "Co 0.273 2.418 42.571", "Si 0.306 2.408 44.885", "Si 4.122 0.206 43.321", "Co 4.155 0.186 45.613", "Si 4.162 0.190 47.909", "Si 4.157 4.632 46.322", "Co 2.245 1.300 48.629", "Si 2.248 1.307 50.936", "Si 2.249 5.743 49.330", "Co 0.326 2.417 51.629", "Si 0.346 2.414 53.923", "Si 4.179 0.193 52.371", "Co -1.579 3.525 54.640", "Si 2.271 1.302 55.357", "Co 2.229 3.522 45.614", "Si 2.238 3.524 47.911", "Si 6.083 1.299 46.320", "Co 0.318 4.632 48.628", "Si 0.323 4.642 50.932", "Si 4.173 2.409 49.328", "Co -1.600 5.752 51.629", "Si -1.578 5.748 53.923", "Si 2.254 3.527 52.371", "Co 0.346 0.191 54.640", "Si 0.346 4.636 55.357", "Co 0.308 0.187 45.613", "Si 0.314 0.191 47.907", "Si 0.308 4.633 46.321", "Co 6.092 1.301 48.625", "Si 6.098 1.306 50.932", "Si -1.601 5.742 49.328", "Co 4.176 2.416 51.629", "Si 4.196 2.414 53.923", "Si 0.328 0.193 52.370", "Co 2.271 3.525 54.640", "Si 6.121 1.302 55.357", "Co -1.616 3.523 45.607", "Si -1.612 3.525 47.905", "Si 2.233 1.300 46.324", "Co 4.169 4.633 48.627", "Si 4.173 4.640 50.935", "Si 0.324 2.406 49.329", "Co 2.251 5.751 51.629", "Si 2.271 5.748 53.923", "Si -1.595 3.527 52.371", "Co 4.196 0.191 54.640", "Si 4.196 4.636 55.357"]}, "notes_on_the_results": {"warnings": ["In r²SCAN a site in the first atomic layer of Si is only 0.03 eV over the interface's lowest and gives a shift of −0.10 eV, so the shift hangs on which is taken.", "On some of the other sites r²SCAN's Fermi level reaches a band edge, which limits their shifts.", "On one or more of the main sites, an atom beside S bonds to one beside its copy in the next cell. A lone dopant may not be able to take that form, so any values at the lower density are the better guide.", "1 of the relaxed structures had rearranged the cell in a way that also lowers the clean one, and was set aside. So the clean structure isn't the lowest of its composition."]}, "run_times": ["r²SCAN relaxation in our DFT code, 35 runs (156 to 157 atoms): 137 to 697 s each on 16 vCPUs (AMD EPYC).", "search of the dopant's sites with the learned potential PET-MAD (156 atoms): 531 s on 16 vCPUs (AMD EPYC).", "r²SCAN single point in our DFT code, 28 runs (2 to 156 atoms): 3 to 520 s each on 16 vCPUs (AMD EPYC).", "HSE06 single point in our DFT code, 14 runs (156 atoms): 236 to 476 s each on 32 vCPUs (AMD EPYC).", "HSE06 single point in our DFT code (2 atoms): 7 s on 16 vCPUs (AMD EPYC).", "HSE06 single point in our DFT code (3 atoms): 32 s on 16 vCPUs (AMD EPYC).", "r²SCAN relaxation in our DFT code, 4 runs (468 atoms): 746 to 896 s each on 32 vCPUs (AMD EPYC).", "r²SCAN single point in our DFT code, 4 runs (468 atoms): 375 to 785 s each on 32 vCPUs (AMD EPYC).", "r²SCAN band edges of a bulk crystal in our DFT code, 2 runs (2 atoms): 5 s each on 16 vCPUs (AMD EPYC).", "HSE06 band edges of a bulk crystal in our DFT code (2 atoms): 7 s on 16 vCPUs (AMD EPYC)."]}